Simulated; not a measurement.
{"formula": "CsIO3", "space_group": "R3m", "property": "surface energy and band edges", "of": {"face": "(1 0 -1 4)", "terminations": ["Cs, with O at 0.45 Å beneath it as cut", "I, with 2 O at 0.53 Å beneath it as cut"]}, "method": {"name": "r²SCAN on a slab", "program": "dft"}, "notes": ["The cut breaks 18.6 Cs–O (3.23 to 3.47 Å) bonds per nm², for the two new faces together.", "The slab's two sides differ, so its energy and stress are their means, and any pair of numbers is in the order of the terminations.", "The slab is bare and stoichiometric. A learned potential (PET-OMat) chose its cut.", "The values leave out spin–orbit coupling.", "The remaining notes are on the crystal's structure and ground state.", "The gap in r²SCAN is typically 20 to 30% too narrow, by our tests.", "With spin–orbit coupling a gap in r²SCAN is usually too narrow, so it needn't be nearer the real one than the gap without."], "caution": "Some of these results are doubtful; see the notes after them.", "values": {"mean_surface_energy_J_per_m2": null, "ionisation_energy_eV": null, "electron_affinity_eV": null}, "structure": {"cell": {"a": 6.632, "c": 8.122}, "sites": [["Cs", "3a", 0, 0, 0], ["I", "3a", 0, 0, 0.4823], ["O", "9b", 0.1399, 0.8601, 0.3787]], "relaxed_in": "r²SCAN", "starting_structure": "a calculated one from the Open Quantum Materials Database", "slab": {"atoms": 45, "thickness_A": 17.2, "surface_cell": {"a": 6.63, "b": 8.12, "gamma": 90.0}}}, "ground_state": {"method": "r²SCAN", "program": "dft", "energy_above_hull_meV_per_atom": 0, "magnetic_order": "none"}, "notes_on_the_results": {"notes": ["Those differ slightly, which adds to the error of any difference between the runs, and can by itself fail a check.", "As cut, the slab has an electric field inside, from a polar cut or from charge that passes between its sides, and it wasn't relaxed. Another termination of this face needn't have one. Such a field tilts a slab's levels, and makes its energy depend on its thickness. So its figures are unreliable, and none is given as a value."], "on_the_method": {"known_error": "None applies, since it gives no value."}}, "run_times": {"this_property": ["The learned potential PET-OMat, first guess at the structure, which DFT may not use (5 atoms): 8 s on 4 vCPUs (AMD EPYC).", "The learned potential PET-OMat, screening and relaxations of candidate slabs, 5 runs (at most 128 atoms): from 44 s (1 face) to 6.6 min (12 faces) on 16 vCPUs (AMD EPYC), summing to 11 min.", "r²SCAN relaxation in a fixed cell, 2 runs (12 k-points, cell with vacuum, 5 steps): 29 s (25 atoms) and 33 s (35 atoms) on 16 vCPUs (Intel Xeon).", "r²SCAN single point, 13 runs: from 20 s (25 atoms, 20 k-points, cell with vacuum) to 7.7 min (80 atoms, 45 k-points, cell with vacuum) on 16 vCPUs (Intel Xeon), summing to 24 min.", "r²SCAN single point, 11 runs: from 10 s (5 atoms, 144 k-points) to 3.0 min (5 atoms, 1,944 k-points) on 4 vCPUs (Intel Xeon), summing to 9.3 min.", "r²SCAN single point with band energies (35 atoms, 20 k-points, bands at 29 k-points, cell with vacuum): 73 s on 16 vCPUs (Intel Xeon).", "r²SCAN single point with band energies, 2 runs (5 atoms, bands at 1 k-point): 6 s (54 k-points) and 8 s (80 k-points) on 4 vCPUs (Intel Xeon).", "HSE06 single point, 2 runs: 6 s (5 atoms, 54 k-points) and 26 s (25 atoms, 6 k-points, cell with vacuum) on 16 vCPUs (Intel Xeon).", "r²SCAN single point, 2 runs (25 atoms, cell with vacuum): 48 s (25 k-points) and 1.8 min (144 k-points) on 16 vCPUs (Intel Xeon).", "Together these used 12 vCPU-hours.", "These runs were for 7 cuts of its faces together."]}}